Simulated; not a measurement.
{"formula": "Ta9VO25", "space_group": "I-4", "property": "point defect", "of": {"defect": "interstitial O"}, "method": {"name": "r²SCAN supercell at one k-point, searched from several starting structures in PBEsol, corrected for its size, and set against HSE06's band edges", "program": "VASP 6.6.1, with our DFT code for the band edges and the permittivity, and pydefect 0.10.1 for the correction", "known_error": "This sort of defect wasn't checked systematically, but donors' levels deeper than 0.1 eV were 0.4 eV from measured ones on average, and anion vacancies' 0.6 eV; formation energies were 0.5 eV off for Schottky and Frenkel pairs, nearly all in halides, and a like calculation of neutral oxygen vacancies was 0.8 eV off."}, "notes": ["Charges from +2 to −2 were calculated, in a supercell of 105 atoms whose images lie 11.5 Å apart. There, at one mean-value k-point, away from Γ, VASP relaxed 13 defect structures with PBEsol, and then, with r²SCAN, the best at each charge that the defect held. A relaxation stops, often at its first step in the second functional, once it is predicted to gain under 4 meV more in the first or 8 meV in the second, and that gain is counted. One that runs out of steps may have up to 50 meV left. The size correction (after Kumagai and Oba) uses a static permittivity of 35 to 55 by axis.", "Each charge's spin was chosen in PBEsol, at a k-point that splits degenerate levels, so a higher one may be the true one. Only its likeliest places were calculated, so a lower one may have been missed. Only the nearest neighbours are listed, so longer bonds may be left out.", "The remaining notes are on the crystal's structure and ground state.", "In our tests on thirteen oxides of pentavalent V, the gap in r²SCAN was from 13% narrower than the measured one to 30% wider, and more often wider."], "caution": "Some of these results are doubtful; see the notes after them.", "values": {"stable_charges": null, "transition_levels": null, "formation_energy_with_fermi_level_at_valence_band_top_eV": null, "formation_energy_with_fermi_level_in_mid_gap_eV": null}, "structure": {"cell": {"a": 15.734, "c": 3.828}, "sites": [["Ta", "2a", 0, 0, 0], ["Ta", "8g", 0.1033, 0.2201, 0.9984], ["Ta", "8g", 0.1184, 0.6764, 0.997], ["V", "2c", 0, 0.5, 0.25], ["O", "2b", 0, 0, 0.5], ["O", "8g", 0.0114, 0.7211, 0.9954], ["O", "8g", 0.052, 0.1157, 0], ["O", "8g", 0.0563, 0.4275, 0.4885], ["O", "8g", 0.1128, 0.2524, 0.4975], ["O", "8g", 0.1475, 0.6585, 0.5024], ["O", "8g", 0.1767, 0.7833, 0.0066]], "relaxed_in": "r²SCAN", "starting_structure": "a calculated one from the Materials Project"}, "ground_state": {"method": "r²SCAN", "program": "our DFT code", "energy_above_hull_meV_per_atom": 0, "magnetic_order": "none"}, "notes_on_the_results": {"notes": ["The band edges are HSE06's, by our DFT code, 4.0 eV apart. Aligned by the mean electrostatic potential, HSE06's valence-band top lies 0.70 eV below r²SCAN's, and its conduction-band bottom 0.35 eV above r²SCAN's, whose gap is 3.00 eV with the supercell's settings. These values leave out spin–orbit coupling, which hardly changes the ground state's gap. Unless it is said below, a deep level stays put while those edges move, so its depth changes by that edge's shift.", "The defect's levels aren't settled, since at a charge of −2 a run didn't finish or didn't settle.", "The study goes on without counting those runs of the defect, so none of the numbers below is settled. That leaves no calculated state at a charge of −2, though one there may be stable. It may lie far lower, so any formation energy below may be far too high, and any charge beyond those that were calculated is a guess. As the Fermi level rises through the gap, the defect's charge goes from +2 to +1, then 0. (+2/+1) lies 0.76 eV above the valence-band top and 3.29 eV below the conduction-band bottom. (+1/0) lies 1.34 eV above the valence-band top and 2.71 eV below the conduction-band bottom.", "At a charge of 0, it has 1 O at 1.52 Å, and one O atom has moved 0.8 Å away from it. At a charge of +1, with one unpaired electron and 92% of the atoms' spin on two O, it has 1 O at 1.35 Å. At a charge of +2, it has 2 O at 1.48 to 1.50 Å.", "Formation energy, not settled: 2.36 eV with the Fermi level in mid-gap (0.25 eV at the valence-band top and 2.36 eV at the conduction-band bottom), under the conditions of growth that favour the defect most, with a chemical potential, counted from the element at 0 K, of −1.10 eV for O, in equilibrium with O₂ gas at 1000 K and 1 bar. Under the conditions that favour it least, it costs 1.50 eV more.", "At a charge of +1 the defect can capture an electron from the conduction-band bottom, which frees 2.71 eV. Its luminescence isn't settled, since its levels aren't, so these numbers are only for information. The atoms then rearrange, by 30.4 amu^½ Å in mass-weighted distance, and give 1.92 eV to phonons, so the emission peaks at 0.79 eV. Of that relaxation, 0.31 eV is the correction for the cell's size, mostly for the ions' polarisation beyond it. The motion and its forces are only those within the cell. An atom moves by 1.5 Å or more, so that distance is too long if a like site lies nearer. By the forces that set off that motion, the phonons' mean energy is 54 meV, and so the Huang–Rhys factor is 36. That makes the band 0.75 eV wide at half its height in the cold, and 0.86 eV at 300 K. The two states' parabolas cross 0.08 eV up, which is the classical barrier to capture without light. Any error in HSE06's gap passes into these energies.", "At a charge of −2 at least one starting structure didn't settle, or rearranged the whole cell, and is left out."]}, "run_times": {"this_property": ["Our DFT code, r²SCAN single point (35 atoms, 24 k-points): 26 s on 4 vCPUs (AMD EPYC).", "Our DFT code, HSE06 single point with band energies (35 atoms, 24 k-points, bands at 3 k-points): 5.2 min on 16 vCPUs (AMD EPYC).", "Our DFT code, r²SCAN single point with band energies (35 atoms, 40 k-points, bands at 4 k-points): 15 s on 16 vCPUs (AMD EPYC).", "Our DFT code, r²SCAN DFPT Γ-point phonons, permittivity and Born charges with their ground state (35 atoms, 24 k-points, further k-points of its own for the field's response): 2.6 min on 16 vCPUs (AMD EPYC).", "Our DFT code, r²SCAN DFPT Γ-point phonons with their ground state (35 atoms, 80 k-points): 4.8 min on 16 vCPUs (AMD EPYC).", "pydefect, finite-size charge corrections, 11 runs: 2 to 4 s each on 4 vCPUs, summing to 30 s.", "Its runs, timed or not, include those on the perfect crystal, and any on an element, but not those behind its hull of competing phases."]}}